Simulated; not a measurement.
{"formula": "CaCr2O6", "space_group": "C2/m", "property": "band gap", "method": {"name": "HSE06, without phonons or spin–orbit coupling", "program": "dft", "known_error": "In our tests on 44 magnetic insulators of 3d metals, HSE06 missed the measured gap, mostly an edge of absorption, by 0.7 eV on average, and was usually too wide."}, "notes": ["Whether the gap is direct is judged in the zone of the magnetic cell, which is twice as large as the crystal's primitive cell and folds its bands.", "Excitations within a partly filled d shell can absorb light far below this gap.", "The remaining notes are on the crystal's structure and ground state.", "r²SCAN+U can choose the wrong magnetic order, or give one to a crystal that really has none."], "caution": "The crystal's structure or ground state is in some doubt; see the notes after the results.", "values": {"band_gap_eV": 2.55, "gap_type": "indirect", "least_direct_gap_eV": 2.8, "sizes_of_the_largest_moments_within_atomic_spheres_μB": {"Cr": 0.82, "O": 0.12}}, "structure": {"cell": {"a": 10.51, "b": 3.732, "c": 6.704, "beta": 104.59}, "sites": [["Ca", "2a", 0, 0, 0], ["Cr", "4i", 0.2388, 0, 0.6659], ["O", "4i", 0.0993, 0, 0.7189], ["O", "4i", 0.2403, 0, 0.3879], ["O", "4i", 0.3715, 0, 0.8686]], "relaxed_in": "r²SCAN+U (U = 1 eV on Cr)", "starting_structure": "a calculated one from the Alexandria database"}, "ground_state": {"method": "r²SCAN+U", "program": "dft", "energy_above_hull_meV_per_atom": 123, "band_gap_eV": 0.97, "magnetic_order": "antiferromagnetic", "kind_of_order_is_decided_in_this_method": false}, "notes_on_the_results": {"notes": ["The remaining notes are on the crystal's structure and ground state.", "The magnetic order is undecided, since the lowest states are too close to rank with confidence.", "The gap depends on the order: in r²SCAN+U and on the same k-points, another state, with a net moment of 2.0 μB per formula unit, has a gap that is 0.19 eV narrower."]}, "run_times": {"this_property": ["HSE06 single point with band energies (18 atoms, 36 k-points, bands at 8 k-points, spin-polarised): 79 s on 16 vCPUs (Intel Xeon)."]}}